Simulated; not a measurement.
{"formula": "CePdAs", "space_group": "P6_3/mmc", "property": "electric field gradients and quadrupole couplings", "method": {"name": "r²SCAN", "program": "dft", "known_error": "These runs use the DFT code's usual PAW data, as the ground state did."}, "notes": ["The gradients are for atoms at rest. Vzz is the tensor's principal value of largest size. A coupling is the size of eQVzz/h, for the isotope's tabulated quadrupole moment Q (Stone, IAEA, INDC(NDS)-0833, 2021).", "Spin–orbit coupling is left out, which can move the gradients at and beside Ce. In our tests it moved some heavy elements' by next to nothing, and Bi's in Bi₂Se₃ by over half.", "The gradients are those of the magnetic state, whose order, uneven filling of the orbitals or slight distortion can give a site a gradient or an asymmetry that the structure's symmetry forbids. Where it makes a site's atoms differ, the largest is given. An NQR line leaves out the hyperfine field of that order, which would split it.", "The remaining notes are on the crystal's structure and ground state.", "r²SCAN leaves the 4f electron of trivalent Ce at the Fermi level, which can make an insulator a metal. A partly filled 4f shell has several states in r²SCAN, and a calculation can end in one that is up to 0.1 eV per atom above the lowest.", "r²SCAN can give a metal moments that are too large, or that the real one lacks, and can choose the wrong order."], "caution": "The crystal's structure or ground state is in some doubt; see the notes after the results.", "values": {"sites": {"Ce": {"Vzz_1e21_V_per_m2": null}, "Pd": {"Vzz_1e21_V_per_m2": null}, "As": {"Vzz_1e21_V_per_m2": -8.32, "asymmetry": 0.0, "Vzz_axis": "along c", "isotope": "75As", "quadrupole_coupling_size_MHz": 62.6, "highest_NQR_line_MHz": 31.3}}}, "structure": {"cell": {"a": 4.382, "c": 7.859}, "sites": [["Ce", "2a", 0, 0, 0], ["Pd", "2c", "1/3", "2/3", 0.25], ["As", "2d", "1/3", "2/3", 0.75]], "relaxed_in": "r²SCAN", "starting_structure": "a calculated one from the Materials Project"}, "ground_state": {"method": "r²SCAN", "program": "dft", "energy_above_hull_meV_per_atom": 0, "magnetic_order": "ferromagnetic", "kind_of_order_is_decided_in_this_method": false}, "notes_on_the_results": {"notes": ["In 10²¹ V/m², Vzz comes out as −0.86 (asymmetry 0.00) at Ce. That isn't given as a value, since the f shell may be partly filled, and this calculation can't be relied on for which of its orbitals are filled.", "In 10²¹ V/m², Vzz comes out as +17.1 (asymmetry 0.00) at Pd. That isn't given as a value, since it's what is left of large parts that cancel, on which our codes have disagreed.", "By Löwdin's projections in the DFT code, As's p orbital along the axis of Vzz holds 1.39 electrons, and the two across it 1.26 each on average. These counts move charge from anions to cations, so they compare only between sites with like neighbours, and to about 0.03 electron. In our tests an imbalance of under 0.2 electron followed the gradient poorly.", "The remaining notes are on the crystal's structure and ground state.", "Learned potentials relaxed some other structures of this formula and put them higher, and DFT didn't calculate them, so one may still be lower.", "The magnetic order is undecided, since the lowest states are too close to rank with confidence.", "The ground state's bands, in r²SCAN, touch or overlap only slightly, and that functional can close a real gap."]}, "run_times": {"this_property": ["r²SCAN single point with electric field gradients (6 atoms, 3,971 k-points, spin-polarised): 1.9 min on 4 vCPUs (Intel Xeon).", "r²SCAN single point with electric field gradients on a coarser k-mesh as a check (6 atoms, 1,800 k-points, spin-polarised): 64 s on 4 vCPUs (Intel Xeon).", "r²SCAN single point (6 atoms, 1,008 k-points, spin-polarised): 2.0 min on 4 vCPUs (AMD EPYC).", "Together these used 20 vCPU-minutes."]}}